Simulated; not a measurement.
{"formula": "Sr3V1.75Ti0.25O7", "space_group": "I4/mmm", "property": "random alloy", "of": {"alloy": "Sr3(V1-xTix)2O7", "x": 0.125}, "method": {"name": "r²SCAN+U (U = 1 eV on V and 1.4 eV on Ti) on a special quasirandom cell of 96 atoms, at 0 K and without the entropy of mixing; the gap is HSE06's without spin–orbit coupling, from that cell's highest filled level to its lowest empty one", "program": "The DFT code, and icet 4.0 for the arrangement", "known_error": "In our tests on seven magnetic oxides of Ti or V, HSE06's gap was 0.9 to 2.2 eV wider than the measured one."}, "notes": ["The gap is that of one small arrangement, whose outermost levels may lie on a few atoms, so it can differ in a larger cell.", "In our tests two codes' mixing energies differed by up to 1.3 meV per atom, which here would be 0.07 eV in the interaction parameter.", "HSE06 can hold up the moments of an open d shell, and open a false gap in a compound that is really a metal, or make a real gap far too wide.", "r²SCAN+U can choose the wrong magnetic order for an end member, or give one to a crystal that really has none.", "The cell holds only 2 Ti atoms, so it is a rough stand-in for a random alloy.", "The distances are means over each shared site's 6 nearest atoms.", "The formation energy is relative to fcc Sr (ferromagnetic in r²SCAN, unlike the real metal; the moments lower that metal by about 8 meV per Sr atom), V's fitted energy, Ti's fitted energy and O₂'s fitted energy."], "caution": "Some of these results are doubtful; see the notes after them.", "values": {"band_gap_eV": 2.28, "mixing_energy_meV_per_atom": -8.7, "interaction_parameter_eV_per_shared_site": -0.477, "formation_energy_eV_per_atom": -3.044, "net_spin_moment_μB_per_atom": 0.0, "mean_sizes_of_spin_moments_in_atomic_spheres_μB": {"V": 0.73}, "density_g_per_cm3": 5.22, "volume_Å3_per_atom": 12.62, "volume_above_vegards_law_percent": -0.2, "mean_nearest_neighbour_distances_Å": {"V–O": 1.94, "Ti–O": 1.96}}, "structure": {"cell": {"a": 3.882, "c": 20.095}, "sites": [["Sr", "2a", 0, 0, 0], ["Sr", "4e", 0, 0, 0.183], [{"V": 0.875, "Ti": 0.125}, "4e", 0, 0, 0.4027], ["O", "2b", 0, 0, 0.5], ["O", "4e", 0, 0, 0.3075], ["O", "8g", 0, 0.5, 0.0956]], "relaxed_in": "r²SCAN+U", "starting_structure": "one between the relaxed Sr3V2O7 and Sr3Ti2O7, both begun in the structure of Sr3V2O7, which is a measured one from the Crystallography Open Database"}, "ground_state": {"method": "r²SCAN+U", "program": "dft", "energy_above_hull_meV_per_atom": 0}, "notes_on_the_results": {"notes": ["Those differ slightly, which adds to the error of any difference between the runs, and can by itself fail a check.", "Among measured and predicted phases the hull is of Sr16V12O39 (P1), Sr2TiO4 (I4/mmm), Sr3V2O8 (R-3m) and Sr16V8O31 (P-1), and lies 7 meV per atom below the end members in this structure, from which the mixing energy is taken. The alloy lies below that hull.", "The cell's spins were started in the antiferromagnetic order that was found for Sr3V2O7, with its ions' orbitals filled as in the end members. No other start was tried, so a lower state may exist, and a real alloy's spins may be disordered. The mixing energy is taken from each end member's own lowest state, which for Sr3Ti2O7 has no moments.", "A U can give moments to a compound with one d electron that really has none, as it does the metal SrVO₃, and VO₂, whose ions really pair. An end member here has similarly small moments, so the alloy's values may share that doubt.", "The structure is the supercell's average, in Sr3V2O7's symmetry, and the atoms lie up to 0.13 Å from its sites. A learned potential took the relaxation's first steps, and DFT finished it."]}, "run_times": {"this_property": ["The learned potential PET-OMat, first guess at the structure, which DFT may not use (12 atoms): 11 s on 4 vCPUs (AMD EPYC).", "r²SCAN+U single point, 20 runs: from 7 s (12 atoms, 243 k-points, light settings) to 2.6 min (24 atoms, 160 k-points, spin-polarised) on 4 vCPUs, summing to 13 min.", "r²SCAN+U single point, 3 runs (24 atoms, 100 k-points, spin-polarised, light settings): 7 to 10 s each on 16 vCPUs (AMD EPYC), summing to 25 s.", "r²SCAN+U search for the lowest filling of the orbitals, 5 runs (spin-polarised, light settings): from 14 s to 29 min (both of those: 24 atoms, 15 k-points) on 4 vCPUs, summing to 53 min.", "r²SCAN+U relaxation, 2 runs (spin-polarised): 48 s (12 atoms, 256 k-points, 14 steps) and 75 s (24 atoms, 64 k-points, 7 steps) on 4 vCPUs.", "r²SCAN+U relaxation, 5 runs (24 atoms, spin-polarised): from 24 s (64 k-points, 3 steps) to 91 s (128 k-points, 2 steps) on 16 vCPUs, summing to 4.8 min.", "r²SCAN+U single point, 2 runs (spin-polarised): 46 s (12 atoms, 243 k-points, light settings) and 56 s (24 atoms, 36 k-points) on 4 vCPUs (Intel Xeon).", "r²SCAN+U single point (24 atoms, 100 k-points, spin-polarised, light settings): 18 s on 16 vCPUs (AMD EPYC).", "r²SCAN+U single point (96 atoms, 48 k-points, spin-polarised): 54 min on 32 vCPUs (AMD EPYC).", "r²SCAN+U single point with band energies, 2 runs (24 atoms, 189 k-points, spin-polarised): 38 s (bands at 12 k-points) and 97 s (bands at 100 k-points) on 4 vCPUs (Intel Xeon 6975P-C).", "The learned potential PET-MAD, first guess at the structure, which DFT may not use (12 atoms): 14 s on 4 vCPUs (AMD EPYC).", "r²SCAN+U single point, 2 runs (12 atoms): 8 s (64 k-points, spin-polarised) and 10 s (256 k-points) on 4 vCPUs (AMD EPYC).", "r²SCAN+U relaxation (12 atoms, 64 k-points, 5 steps): 10 s on 4 vCPUs (AMD EPYC).", "r²SCAN+U relaxation (96 atoms, 18 k-points, spin-polarised, 6 steps): 13 min on 16 vCPUs (AMD EPYC).", "r²SCAN+U single point with band energies, 2 runs (12 atoms, 256 k-points): 12 s (bands at 20 k-points) and 13 s (bands at 56 k-points) on 4 vCPUs (AMD EPYC).", "The learned potential PET-OMat, relaxations of the shaken end members, with the choice of their supercell (96 atoms): 1.8 min on 4 vCPUs (AMD EPYC).", "icet and the learned potential PET-OMat, search for a special quasirandom structure, and its relaxation to start DFT from (96 atoms): 94 s on 4 vCPUs (AMD EPYC).", "r²SCAN+U relaxation, unconverged (96 atoms, 18 k-points, spin-polarised, 6 steps): 33 min on 16 vCPUs (AMD EPYC).", "r²SCAN+U relaxation, with its SCF unconverged, 2 runs (96 atoms, 18 k-points, spin-polarised): 33 to 39 min each on 16 vCPUs (AMD EPYC).", "r²SCAN+U relaxation, unconverged, 2 runs (96 atoms, 18 k-points, spin-polarised, 6 steps): 2.5 to 3.8 h each on 32 vCPUs (AMD EPYC).", "r²SCAN+U single point with band energies, 2 runs (96 atoms, 48 k-points, spin-polarised): 39 min (bands at 32 k-points) and 48 min (bands at 106 k-points) on 32 vCPUs (AMD EPYC).", "HSE06 single point with band energies, with its SCF unconverged, 2 runs (96 atoms, 8 k-points, bands at 1 k-point, spin-polarised): 20 to 29 min each on 32 vCPUs (AMD EPYC).", "PBEsol+U single point, 2 runs (96 atoms, 4 k-points, spin-polarised): 27 to 35 s each on 16 vCPUs (AMD EPYC).", "PBEsol+U search for the lowest filling of the orbitals (96 atoms, 4 k-points, spin-polarised, light settings): 26 min on 16 vCPUs (AMD EPYC).", "HSE06 single point with band energies (96 atoms, 8 k-points, bands at 1 k-point, spin-polarised): 5.3 min on 32 vCPUs (AMD EPYC).", "Together these used 350 vCPU-hours.", "Its runs, timed or not, include those on its pure end members."]}}